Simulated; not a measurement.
{"formula": "BeAl2SiN4", "space_group": "I-42m", "property": "point defect", "of": {"defect": "Be on Al's site"}, "method": {"name": "HSE06 supercell at one k-point, with the atoms held where r²SCAN left them after a search in PBEsol, and corrected for its size", "program": "VASP 6.6.1, with our DFT code for the band gap and the permittivities, and pydefect 0.10.1 for the correction", "known_error": "This sort of defect wasn't checked systematically, but donors' levels deeper than 0.1 eV were 0.3 eV from measured ones on average, and anion vacancies' 0.5 eV; it binds localised holes less deeply than our study in r²SCAN, by up to 2 eV in the widest gaps."}, "notes": ["Charges from +1 to −1 were calculated, in a supercell of 96 atoms whose images lie 9.9 Å apart. There, at one mean-value k-point, away from Γ, VASP relaxed ten defect structures with PBEsol, and then, with r²SCAN, the best at each charge that the defect held. A relaxation stops, often at its first step in the second functional, once it is predicted to gain under 4 meV more in the first or 8 meV in the second, and that gain is counted. One that runs out of steps may have up to 50 meV left. The size correction (after Kumagai and Oba) uses a static permittivity of 8.1 to 8.8 by axis.", "Only the nearest neighbours are listed, so longer bonds may be left out.", "The remaining notes are on the crystal's structure and ground state.", "The gap in r²SCAN is typically 20 to 30% too narrow, by our tests."], "caution": "Some of these results are doubtful; see the notes after them.", "structure": {"cell": {"a": 4.22, "c": 8.446}, "sites": [["Be", "2a", 0, 0, 0], ["Al", "4d", 0, 0.5, 0.25], ["Si", "2b", 0, 0, 0.5], ["N", "8i", 0.2435, 0.2435, 0.3831]], "relaxed_in": "r²SCAN", "starting_structure": "a calculated one from the Alexandria database"}, "values": {"host_band_gap_eV": 4.69, "stable_charges": [0, -1], "further_charges_may_be_stable": true, "transition_levels": [{"charges": "0/-1", "above_valence_band_eV": 1.08, "below_conduction_band_eV": 3.61}]}, "ground_state": {"method": "r²SCAN", "program": "our DFT code", "energy_above_hull_meV_per_atom": 50, "magnetic_order": "none"}, "notes_on_the_results": {"notes": ["VASP then ran HSE06 on three of the defect's structures and on the perfect cell, with the atoms held. Those are the states that were stable in r²SCAN or might become so, and the hybrid hasn't tested any other charge. The valence-band top is the perfect cell's highest level, moved by r²SCAN's step from its k-point to the true top, and the gap of 4.7 eV is HSE06's by our DFT code.", "As the Fermi level rises through the gap, the defect's charge goes from 0 to −1. (0/−1) lies 1.08 eV above the valence-band top and 3.61 eV below the conduction-band bottom. No positive state was found to be stable in the gap (but no starting structure put a second hole into the first one's distortion).", "Counting from the valence-band top, the study from r²SCAN's energies, in the same gap, has (0/−1) at 1.42 eV. That study's energy at a charge of 0 isn't plain r²SCAN's, whose self-interaction tends to spread a carrier. The trapped hole's energy is taken from its orbital, as calculated in the same structure without that carrier.", "At a charge of −1, it has 4 N at 1.79 Å, where Al had 4 N at 1.87 Å. At a charge of 0, with one unpaired electron and 67% of the atoms' spin on one N, it has 3 N at 1.68 to 1.72 Å, where Al had 4 N at 1.87 Å (of which 1 N is now 2.31 Å away), and lies 0.3 Å off the site.", "With self-interaction taken out, the study in r²SCAN traps a hole 1.42 eV from the valence-band top, at a charge of 0. Methods can differ by half an eV or more on such a carrier, even on one structure.", "HSE06 often makes so wide a gap too narrow, by a few tenths of an eV or, in the widest, by over 2 eV, so levels may lie further from one edge or both than is given, and one just inside the true gap may be missed."]}, "run_times": {"this_property": ["Our DFT code, r²SCAN single point (8 atoms, 128 k-points): 5 s on 4 vCPUs (Intel Xeon 6975P-C).", "Our DFT code, HSE06 single point with band energies (8 atoms, 75 k-points, bands at 1 k-point): 6 s on 16 vCPUs (Intel Xeon Platinum 8488C).", "Our DFT code, r²SCAN single point with band energies (8 atoms, 245 k-points, bands at 4 k-points): 7 s on 4 vCPUs (Intel Xeon Platinum 8259CL).", "Our DFT code, r²SCAN DFPT Γ-point phonons, permittivity and Born charges with their ground state (8 atoms, 128 k-points, further k-points of its own for the field's response): 20 s on 4 vCPUs (Intel Xeon Platinum 8124M).", "pydefect, finite-size charge corrections, 17 runs: 2 to 5 s each on 4 vCPUs, summing to 44 s.", "Its runs, timed or not, include those on the perfect crystal, and the semilocal search for the defect's structures."]}}